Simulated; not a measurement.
{"formula": "ErPt3", "space_group": "Pm-3m", "property": "phonon spectrum", "method": {"name": "harmonic phonons by finite displacements in r²SCAN", "program": "Our DFT code for the forces and phonopy 4.13 for the interpolation, with our own scripts for the force constants and sums", "known_error": "In our tests on crystals that r²SCAN makes metals without moments, the entropy at 298 K was typically 2% from the measured one and at worst 13% too low (13 crystals), the highest optical frequency at Γ, without any longitudinal shift, typically 4% and at worst 14% (14), and the zone's boundary wasn't tested."}, "notes": ["The force constants are from frozen waves at 6 distinct wavevectors, on a superlattice that is at least 14 Å across.", "The electrons are smeared by 0.15 eV, which weakens any anomaly that comes from the Fermi surface.", "The sums over the modes are given whether or not the crystal survives to each temperature, and leave out anharmonicity, thermal expansion and the electrons' part.", "The sums also lack the part of the 4f electrons that are held in the core.", "The k-points can move a metal's low modes far: in our tests a denser mesh raised one by half in one metal, and made a large imaginary one real in another.", "An instability that the Fermi surface causes between the calculated wavevectors could be missed, as could a weak one to a uniform strain.", "The Debye temperature is that of a Debye spectrum with the same mean frequency, and can lie far from the usual one, which rests on the sound waves.", "The dispersion's lines are in the reciprocal axes of the conventional cell, and run from Γ up to the wave that doubles the primitive cell. A point with * is interpolated, which is least sure for the lowest branches, and can make a real mode imaginary.", "Our tests of these vibrations against measurement had no crystal with a partly filled 4f shell in the core.", "The values leave out spin–orbit coupling.", "The remaining notes are on the crystal's structure and ground state.", "Er is calculated as trivalent, with its 4f electrons held in the core, so their moment and levels are left out. Its PAW file is pslibrary's, regenerated with an added f projector that was set by agreement with VASP.", "The ground state's values with spin–orbit coupling are our DFT code's without it, plus the changes that VASP finds in r²SCAN, since our DFT code can't add it with our PAW files that hold 4f electrons in the core."], "values": {"has_imaginary_modes": false, "highest_frequency_cm-1": 168, "optical_frequencies_at_gamma_cm-1": [118, 118, 118, 119, 119, 119, 165, 165, 165], "frequencies_at_zone_boundary_cm-1": {"R": [77, 77, 77, 87, 87, 100, 100, 100, 164, 168, 168, 168], "X": [80, 80, 86, 86, 108, 118, 122, 140, 140, 145, 145, 147], "M": [81, 81, 87, 104, 104, 106, 109, 129, 142, 145, 157, 157]}, "dispersion_cm-1": {"(ζ, 0, 0)": {"ζ = 0": [0, 0, 0, 118, 118, 118, 119, 119, 119, 165, 165, 165], "ζ = 1/8*": [23, 23, 38, 116, 116, 117, 119, 120, 120, 164, 164, 164], "ζ = 1/4*": [44, 44, 73, 109, 109, 114, 122, 126, 126, 159, 159, 161], "ζ = 3/8*": [64, 64, 98, 98, 102, 110, 124, 133, 133, 152, 152, 153], "ζ = 1/2": [80, 80, 86, 86, 108, 118, 122, 140, 140, 145, 145, 147]}, "(ζ, ζ, 0)": {"ζ = 0": [0, 0, 0, 118, 118, 118, 119, 119, 119, 165, 165, 165], "ζ = 1/8*": [24, 32, 57, 116, 116, 116, 118, 118, 125, 162, 163, 164], "ζ = 1/4": [48, 62, 102, 108, 109, 111, 114, 118, 139, 153, 155, 160], "ζ = 3/8*": [69, 87, 92, 98, 107, 108, 116, 132, 138, 145, 154, 158], "ζ = 1/2": [81, 81, 87, 104, 104, 106, 109, 129, 142, 145, 157, 157]}, "(ζ, ζ, ζ)": {"ζ = 0": [0, 0, 0, 118, 118, 118, 119, 119, 119, 165, 165, 165], "ζ = 1/8*": [32, 32, 71, 114, 114, 115, 120, 120, 126, 161, 162, 162], "ζ = 1/4*": [61, 61, 104, 104, 108, 115, 118, 118, 140, 152, 159, 159], "ζ = 3/8*": [77, 77, 93, 93, 96, 103, 106, 106, 157, 163, 164, 164], "ζ = 1/2": [77, 77, 77, 87, 87, 100, 100, 100, 164, 168, 168, 168]}}, "density_of_states": {"bin_width_cm-1": 10, "percent_of_modes": [0, 0, 0, 1, 1, 2, 3, 7, 5, 10, 17, 12, 8, 4, 8, 16, 6]}, "mean_frequency_cm-1": 116, "mean_frequency_by_element_cm-1": {"Er": 128, "Pt": 112}, "debye_temperature_of_the_mean_frequency_K": 222, "widest_gap_cm-1": 0, "zero_point_energy_meV_per_atom": 21.6, "vibrational_free_energy_meV_per_atom": {"50 K": 21, "100 K": 15, "200 K": -10, "298 K": -47, "600 K": -205, "1000 K": -474}, "vibrational_entropy_J_per_K_mol_atoms": {"50 K": 5.2, "100 K": 16.1, "200 K": 31.3, "298 K": 40.9, "600 K": 58.1, "1000 K": 70.8}, "isochoric_heat_capacity_J_per_K_mol_atoms": {"50 K": 11.0, "100 K": 19.7, "200 K": 23.5, "298 K": 24.3, "600 K": 24.8, "1000 K": 24.9}, "isochoric_specific_heat_at_298_K_J_per_g_K": 0.129, "mean_on_site_force_constant_N_per_m": {"Er": 173, "Pt": 154}, "rms_displacement_along_one_axis_at_298_K_Å": {"Er": 0.065, "Pt": 0.066}, "rms_displacement_along_one_axis_at_0_K_Å": {"Er": 0.03, "Pt": 0.029}}, "structure": {"cell": {"a": 4.066}, "sites": [["Er", "1a", 0, 0, 0], ["Pt", "3c", 0, 0.5, 0.5]], "relaxed_in": "r²SCAN", "starting_structure": "a measured one from the Crystallography Open Database"}, "ground_state": {"method": "r²SCAN", "program": "our DFT code", "energy_above_hull_meV_per_atom": 0, "magnetic_order_without_4f_moments": "none"}, "notes_on_the_results": {"notes": ["The zone's boundary is listed only where a wave doubles the cell. The softest mode there has 56% of its kinetic energy on Er and 44% on Pt. Er moves furthest.", "The spectrum has no gap wider than 6 cm⁻¹."]}, "run_times": {"this_property": ["Our DFT code, r²SCAN single point (4 atoms, 2,048 k-points): 12 s on 4 vCPUs (Intel Xeon).", "Our DFT code, r²SCAN single point, 10 runs: from 23 s (4 atoms, 2,048 k-points) to 2.7 min (8 atoms, 1,024 k-points) on 16 vCPUs (Intel Xeon), summing to 14 min.", "phonopy, phonon spectrum and thermal properties from given force constants (4 atoms): 2 s on 4 vCPUs (Intel Xeon).", "phonopy, phonon density of states from given force constants (4 atoms): 2 s on 4 vCPUs (Intel Xeon).", "phonopy, phonon dispersion from given force constants (4 atoms): 1 s on 4 vCPUs (Intel Xeon).", "Together these used 3.7 vCPU-hours."]}}